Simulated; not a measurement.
{"formula": "K3PbCd2F9", "space_group": "P-3m1", "property": "band gap", "method": {"name": "HSE06, without phonons or spin–orbit coupling, but for the values that name the coupling", "program": "dft"}, "notes": ["The change that spin–orbit coupling makes to the gap is from HSE06 made self-consistent with it.", "In our tests on five halides of Tl or Pb, HSE06's gap with the coupling was 0.4 to 1.0 eV narrower than the measured one."], "structure": {"cell": {"a": 6.235, "c": 8.236}, "sites": [["K", "1a", 0, 0, 0], ["K", "2d", "1/3", "2/3", 0.2591], ["Pb", "1b", 0, 0, 0.5], ["Cd", "2d", "1/3", "2/3", 0.8384], ["F", "3e", 0.5, 0, 0], ["F", "6i", 0.1624, 0.8376, 0.6987]], "relaxed_in": "r²SCAN", "starting_structure": "a calculated one from the Alexandria database"}, "values": {"band_gap_eV": 4.69, "gap_type": "indirect", "valence_top_at": "H", "conduction_bottom_at": "A", "least_direct_gap_eV": 5.36, "least_direct_gap_at": "M", "band_gap_with_spin_orbit_eV": 4.57, "least_direct_gap_with_spin_orbit_eV": 5.15}, "ground_state": {"method": "r²SCAN", "program": "dft", "energy_above_hull_meV_per_atom": 53, "band_gap_eV": 3.76, "band_gap_with_spin_orbit_eV": 3.65, "magnetic_order": "none"}, "notes_on_the_results": {"on_the_method": {"known_error": "In our tests on ten ionic halides to which it gave 4 to 6 eV, HSE06 was 1.1 to 2.6 eV narrower than the measured band gap."}}, "run_times": {"this_property": ["HSE06 single point with band energies, 2 runs (15 atoms, 18 k-points): 9 s (bands at 1 k-point) and 16 s (bands at 3 k-points) on 16 vCPUs (AMD EPYC).", "HSE06+SOC single point with band energies (15 atoms, 18 k-points, bands at 1 k-point): 91 s on 16 vCPUs (Intel Xeon).", "Together these used 31 vCPU-minutes."]}}